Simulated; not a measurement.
{"material": "amorphous Ti₀.₉Nb₀.₁O₁.₂₅N₀.₅₃ on GaN", "family": "amorphous insulators on GaN and silicon carbide", "design": {"channel": "GaN", "host": "Ti", "guest": "Nb", "share": 0.1, "nitrogen": 0.3}, "what": "one cell of amorphous Ti₀.₉Nb₀.₁O₁.₂₅N₀.₅₃", "formula": "Nb4Ti34N20O48", "method": "Quenched from the melt with the learned potential PET-MAD, which also gave the vibrations, and relaxed with its cell in r²SCAN (our DFT code). The gap with vibrations is from one snapshot, so its difference from the gap at rest is noisy. A gap is at Γ. It passes over one filled level for every 20 anions, and up to as many empty ones that are spread over fewer than ten atoms. The optical permittivity is from r²SCAN in VASP.", "check_against_measurements": {"summary": "Barriers for holes were compared with 18 photoemission values from three groups, mostly of simple oxides on GaN. A change of insulator within one group's values was 0.63 eV off, against 1.03 eV for predicting no change, but among the metal oxides alone it was hardly better than predicting no change. Barriers for electrons failed the same check (1.6 eV off, no better than no change), and oxynitrides, the interface's own dipole and the other properties are unchecked.", "properties": {"barrier for holes": {"bar": "missed, with an error in a change of 0.63 eV, where 0.5 was allowed and predicting no change gives 1.03", "least_change_taken_as_resolved": "0.65 eV"}}, "failed": {"barrier for electrons": "an error in a change of 1.63 eV, against a bar of 0.50 and 1.60 for predicting no change"}}, "known_limit": "Against 12 measured cases on GaN and SiC, ten of this method's conduction edges were within about 0.8 eV, as often high as low. MgO's was about 3 eV too low, and that of an oxide of Al and Ti 1.5 eV too high. So a change in the barrier for electrons between insulators was no better than predicting none.", "caveats": ["By our own rule, a cell is partly crystallised if its cations' strongest Bragg peak is over half a perfect crystal's. Glassy ones have 0.15 to 0.4 of it, and some lie between.", "The hybrid's gaps of these glasses can miss those of real films by about 2 eV either way. Silica's is 9.9 eV against a measured 8.9 (Afanas'ev and Stesmans, 2000), and MgO's barriers on GaN are 2.3 eV for holes and 0.1 for electrons, against a measured 1.2 and 2.8 (Supardan and colleagues, 2019)."], "quench_ps": 14.7, "partly_crystallised": false, "gap_ev": {"r2scan": 2.242, "hse06": 3.114, "dielectric_dependent_pbe0": 3.099, "dielectric_dependent_pbe0_with_vibrations": 2.841}, "cations": {"Nb": {"anions_around": 6.25, "median_bond_angstrom": 2.056}, "Ti": {"anions_around": 5.382, "median_bond_angstrom": 1.954}}, "largest_force_left_ev_angstrom": 0.028, "structure_from_learned_potential": {"lattice_angstrom": [[10.875, 0.0, 0.0], [0.0, 10.875, 0.0], [0.0, 0.0, 10.875]], "sites_fractional": [["Ti", 0.1845, 0.2942, 0.0931], ["Ti", 0.8349, 0.3675, 0.6461], ["Nb", 0.509, 0.1228, 0.4289], ["O", 0.382, 0.6501, 0.0005], ["N", 0.6091, 0.7375, 0.5929], ["Ti", 0.3497, 0.8672, 0.4259], ["O", 0.9349, 0.7818, 0.4542], ["Ti", 0.4699, 0.4062, 0.1691], ["N", 0.9981, 0.544, 0.4349], ["O", 0.7628, 0.9036, 0.8861], ["O", 0.8145, 0.3527, 0.4669], ["Ti", 0.8269, 0.5179, 0.4065], ["N", 0.7166, 0.4288, 0.7612], ["Ti", 0.1642, 0.9199, 0.6528], ["N", 0.6537, 0.1621, 0.3201], ["O", 0.9553, 0.8508, 0.9966], ["O", 0.2322, 0.9488, 0.3269], ["O", 0.3044, 0.8691, 0.59], ["N", 0.4969, 0.9524, 0.4585], ["Ti", 0.0026, 0.1158, 0.1619], ["O", 0.7172, 0.9786, 0.656], ["Ti", 0.7091, 0.6281, 0.1621], ["N", 0.8388, 0.3578, 0.9666], ["N", 0.2777, 0.622, 0.2087], ["O", 0.1116, 0.6723, 0.9968], ["Ti", 0.3478, 0.4286, 0.7978], ["Ti", 0.4274, 0.7056, 0.1732], ["Ti", 0.9109, 0.4017, 0.124], ["O", 0.0483, 0.7264, 0.2456], ["Nb", 0.151, 0.0918, 0.9065], ["Ti", 0.423, 0.1632, 0.8808], ["N", 0.7975, 0.5693, 0.5732], ["N", 0.5309, 0.468, 0.5316], ["N", 0.1612, 0.1859, 0.2213], ["N", 0.5815, 0.2925, 0.0994], ["O", 0.1164, 0.2763, 0.5341], ["Ti", 0.2327, 0.5646, 0.0569], ["O", 0.2372, 0.4848, 0.4251], ["O", 0.5056, 0.0574, 0.9975], ["Ti", 0.8104, 0.2081, 0.3699], ["Ti", 0.534, 0.6477, 0.913], ["O", 0.485, 0.3235, 0.8666], ["N", 0.9078, 0.2472, 0.2269], ["O", 0.2158, 0.5164, 0.8636], ["Ti", 0.8055, 0.5304, 0.8941], ["Ti", 0.6478, 0.333, 0.946], ["O", 0.1393, 0.0028, 0.0563], ["Ti", 0.6147, 0.7854, 0.4289], ["O", 0.986, 0.4157, 0.6787], ["N", 0.9894, 0.0453, 0.8322], ["Ti", 0.1545, 0.6096, 0.341], ["O", 0.8716, 0.0931, 0.4762], ["O", 0.0588, 0.9442, 0.5256], ["O", 0.3726, 0.8699, 0.1201], ["O", 0.812, 0.7792, 0.1602], ["Ti", 0.8552, 0.9356, 0.5279], ["Ti", 0.9689, 0.7149, 0.0959], ["O", 0.455, 0.7509, 0.3447], ["O", 0.9405, 0.6206, 0.8182], ["O", 0.6612, 0.9761, 0.1464], ["N", 0.4743, 0.551, 0.7813], ["O", 0.7066, 0.6569, 0.3409], ["O", 0.2998, 0.1716, 0.034], ["Ti", 0.9376, 0.8863, 0.8322], ["O", 0.1878, 0.0743, 0.7021], ["Ti", 0.8795, 0.1863, 0.9054], ["Ti", 0.0677, 0.8666, 0.3604], ["N", 0.4283, 0.1051, 0.257], ["O", 0.1973, 0.7422, 0.4243], ["O", 0.3122, 0.991, 0.8819], ["O", 0.2729, 0.2411, 0.8165], ["O", 0.8643, 0.075, 0.0456], ["Ti", 0.2758, 0.0602, 0.185], ["O", 0.7012, 0.6689, 0.8192], ["Ti", 0.7829, 0.9189, 0.0594], ["Nb", 0.6579, 0.8251, 0.7445], ["O", 0.5346, 0.5583, 0.1991], ["Ti", 0.3859, 0.3952, 0.4786], ["N", 0.867, 0.5805, 0.0583], ["Ti", 0.4298, 0.912, 0.9673], ["O", 0.5928, 0.7351, 0.0762], ["N", 0.5157, 0.8189, 0.8419], ["O", 0.6316, 0.1981, 0.5623], ["Ti", 0.5747, 0.125, 0.1683], ["O", 0.6983, 0.1777, 0.8901], ["O", 0.5059, 0.1027, 0.7526], ["Ti", 0.1026, 0.6421, 0.8142], ["O", 0.6442, 0.517, 0.9852], ["O", 0.7371, 0.8973, 0.4211], ["O", 0.0885, 0.4483, 0.1247], ["N", 0.0545, 0.2249, 0.9916], ["Ti", 0.9421, 0.6628, 0.5817], ["O", 0.1071, 0.6184, 0.6432], ["N", 0.2806, 0.4063, 0.6413], ["Nb", 0.6122, 0.5502, 0.652], ["O", 0.7909, 0.4683, 0.236], ["O", 0.8387, 0.2113, 0.7233], ["Ti", 0.115, 0.4422, 0.5574], ["O", 0.987, 0.9769, 0.2659], ["O", 0.4236, 0.3575, 0.3151], ["N", 0.3764, 0.2173, 0.5156], ["Ti", 0.2476, 0.2263, 0.6274], ["O", 0.3252, 0.4101, 0.0683], ["O", 0.1047, 0.8185, 0.7853], ["Ti", 0.6693, 0.1345, 0.7042], ["O", 0.8775, 0.8182, 0.6753]]}, "structure_after_r2scan": {"lattice_angstrom": [[10.69, 0.045, -0.083], [0.045, 11.122, 0.221], [-0.083, 0.221, 10.827]], "sites_fractional": [["Ti", 0.1842, 0.2878, 0.0899], ["Ti", 0.8352, 0.376, 0.6502], ["Nb", 0.5013, 0.1294, 0.4213], ["O", 0.382, 0.639, 0.003], ["N", 0.6056, 0.741, 0.5889], ["Ti", 0.3565, 0.8662, 0.4304], ["O", 0.9339, 0.7803, 0.4573], ["Ti", 0.4778, 0.4019, 0.1776], ["N", 0.0016, 0.5453, 0.4354], ["O", 0.7592, 0.9022, 0.8882], ["O", 0.817, 0.3554, 0.4721], ["Ti", 0.8298, 0.518, 0.4082], ["N", 0.715, 0.4369, 0.7648], ["Ti", 0.1695, 0.915, 0.6533], ["N", 0.6576, 0.1588, 0.3181], ["O", 0.9606, 0.8536, 0.9976], ["O", 0.235, 0.9457, 0.3274], ["O", 0.3099, 0.8588, 0.5961], ["N", 0.4895, 0.9649, 0.4609], ["Ti", 0.9953, 0.1162, 0.1647], ["O", 0.716, 0.9832, 0.6558], ["Ti", 0.7105, 0.6222, 0.1567], ["N", 0.8385, 0.3606, 0.9705], ["N", 0.2752, 0.6192, 0.2085], ["O", 0.1087, 0.6645, 0.9963], ["Ti", 0.3527, 0.4386, 0.7926], ["Ti", 0.4261, 0.701, 0.1715], ["Ti", 0.9095, 0.4017, 0.1275], ["O", 0.0489, 0.7289, 0.247], ["Nb", 0.1515, 0.09, 0.9055], ["Ti", 0.4206, 0.1678, 0.8781], ["N", 0.7981, 0.5682, 0.5737], ["N", 0.5314, 0.4704, 0.5362], ["N", 0.1616, 0.1815, 0.221], ["N", 0.5847, 0.2945, 0.0985], ["O", 0.1081, 0.283, 0.5319], ["Ti", 0.2325, 0.5548, 0.0597], ["O", 0.2433, 0.4833, 0.4246], ["O", 0.5071, 0.0621, 0.9953], ["Ti", 0.8099, 0.2128, 0.3773], ["Ti", 0.5332, 0.6543, 0.9138], ["O", 0.4776, 0.3276, 0.8634], ["N", 0.9069, 0.2459, 0.2307], ["O", 0.2167, 0.5134, 0.8666], ["Ti", 0.8042, 0.5341, 0.8939], ["Ti", 0.6495, 0.3372, 0.9442], ["O", 0.1417, 0.003, 0.0608], ["Ti", 0.6235, 0.7782, 0.4195], ["O", 0.99, 0.418, 0.6844], ["N", 0.984, 0.0477, 0.8345], ["Ti", 0.158, 0.6129, 0.3458], ["O", 0.8729, 0.0923, 0.4787], ["O", 0.0606, 0.9377, 0.5237], ["O", 0.3755, 0.8626, 0.1141], ["O", 0.8112, 0.7735, 0.1551], ["Ti", 0.8543, 0.9349, 0.5254], ["Ti", 0.9701, 0.7154, 0.0954], ["O", 0.4621, 0.7576, 0.3402], ["O", 0.939, 0.6193, 0.8082], ["O", 0.6584, 0.9686, 0.1464], ["N", 0.4703, 0.5633, 0.7786], ["O", 0.7113, 0.6563, 0.3392], ["O", 0.2976, 0.1699, 0.03], ["Ti", 0.9347, 0.8916, 0.8326], ["O", 0.1838, 0.0688, 0.6944], ["Ti", 0.8801, 0.1874, 0.905], ["Ti", 0.0681, 0.8626, 0.3615], ["N", 0.4316, 0.1066, 0.2455], ["O", 0.2017, 0.7412, 0.4255], ["O", 0.3119, 0.9921, 0.8822], ["O", 0.2622, 0.2287, 0.8138], ["O", 0.8597, 0.0765, 0.0477], ["Ti", 0.2725, 0.0564, 0.1851], ["O", 0.6997, 0.6742, 0.8184], ["Ti", 0.7834, 0.9185, 0.0609], ["Nb", 0.6546, 0.829, 0.7372], ["O", 0.5368, 0.5545, 0.2024], ["Ti", 0.388, 0.3928, 0.483], ["N", 0.8679, 0.5816, 0.0573], ["Ti", 0.4379, 0.9165, 0.9674], ["O", 0.5901, 0.7322, 0.0734], ["N", 0.5125, 0.8222, 0.8385], ["O", 0.6303, 0.2005, 0.5543], ["Ti", 0.5824, 0.1236, 0.1645], ["O", 0.6948, 0.1869, 0.8901], ["O", 0.5051, 0.111, 0.7508], ["Ti", 0.1047, 0.6416, 0.8147], ["O", 0.6436, 0.5215, 0.9865], ["O", 0.7344, 0.9004, 0.4167], ["O", 0.0866, 0.439, 0.1195], ["N", 0.0507, 0.2217, 0.9885], ["Ti", 0.9396, 0.6654, 0.5908], ["O", 0.1095, 0.621, 0.6441], ["N", 0.2802, 0.3986, 0.6423], ["Nb", 0.6092, 0.5578, 0.6517], ["O", 0.7902, 0.4686, 0.2404], ["O", 0.8359, 0.2188, 0.723], ["Ti", 0.1148, 0.4419, 0.5596], ["O", 0.9836, 0.9747, 0.2659], ["O", 0.4501, 0.3447, 0.3293], ["N", 0.3698, 0.2153, 0.5158], ["Ti", 0.24, 0.2211, 0.6259], ["O", 0.3264, 0.4028, 0.0828], ["O", 0.1012, 0.8176, 0.7859], ["Ti", 0.6688, 0.1384, 0.6995], ["O", 0.871, 0.8193, 0.6757]]}, "run_times": ["r²SCAN and HSE06 on the channel's crystal in our DFT code (4 atoms): 11 s on 16 vCPUs (Intel Xeon).", "melt, quench and vibrations of the glass with PET-MAD, 6 runs (106 atoms): 1,038 to 2,767 s each on 4 vCPUs (AMD EPYC, Intel Xeon).", "r²SCAN relaxation of the glass in our DFT code, 6 runs (106 atoms): 136 to 566 s each on 16 vCPUs (AMD EPYC, Intel Xeon).", "levels of the glass in our DFT code, once with HSE06 and twice with dielectric-dependent PBE0, 6 runs (106 atoms): 276 to 607 s each on 16 vCPUs (AMD EPYC, Intel Xeon).", "melt and quench of the insulator on the channel with PET-MAD, 10 runs (287 atoms): 681 to 1,826 s each on 16 vCPUs (AMD EPYC, Intel Xeon).", "r²SCAN relaxation of the stack in our DFT code, 10 runs (377 atoms): 422 to 1,109 s each on 16 vCPUs (AMD EPYC, Intel Xeon)."]}